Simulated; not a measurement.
{"formula": "Nd10S19", "space_group": "P4_2/n", "property": "point defect", "of": {"defect": "Cl on S's site", "site": ["S", "2a", 0.25, 0.25, 0.25]}, "method": {"name": "r²SCAN supercell at one k-point, searched from several starting structures in PBEsol, corrected for its size, and set against HSE06's band edges", "program": "VASP 6.6.1, with our DFT code for the band edges and the permittivity, and pydefect 0.10.1 for the correction"}, "notes": ["Aligned by the mean electrostatic potential, HSE06's valence-band top lies 0.39 eV below r²SCAN's, and its conduction-band bottom 0.06 eV above r²SCAN's, whose gap is 0.75 eV with the supercell's settings. The 4f electrons of Nd are held in the core, so any band edge, level or trapping that they would bring is left out. Unless it is said below, a deep level stays put while those edges move, so its depth changes by that edge's shift.", "The competing phases have Nd only as trivalent, so a real phase with another valence could raise the defect's least cost.", "Only the nearest neighbours are listed, so longer bonds may be left out.", "The remaining notes are on the crystal's structure and ground state.", "Nd is calculated as trivalent, with its 4f electrons held in the core, so their moment and levels are left out. Its PAW file is pslibrary's, regenerated with an added f projector that was set by agreement with VASP."], "caution": "Some of these results are doubtful; see the notes after them.", "structure": {"origin_choice": 2, "cell": {"a": 8.967, "c": 16.221}, "sites": [["Nd", "4e", 0.75, 0.25, 0.1142], ["Nd", "8g", 0.0408, 0.1517, 0.3774], ["Nd", "8g", 0.0557, 0.1455, 0.8973], ["S", "2a", 0.25, 0.25, 0.25], ["S", "4e", 0.75, 0.25, 0.4342], ["S", "8g", 0.0298, 0.6978, 0.2509], ["S", "8g", 0.049, 0.1517, 0.0737], ["S", "8g", 0.0532, 0.1482, 0.5619], ["S", "8g", 0.0779, 0.612, 0.7501]], "relaxed_in": "r²SCAN", "starting_structure": "a calculated one from the Materials Project"}, "values": {"host_band_gap_eV": 1.19, "stable_charges": [1, 0], "transition_levels": [{"charges": "+1/0", "above_valence_band_eV": 1.17, "below_conduction_band_eV": 0.02, "kind": "shallow donor"}], "formation_energy_with_fermi_level_at_valence_band_top_eV": {"+1": -0.41, "0": 0.76}, "formation_energy_with_fermi_level_in_mid_gap_eV": 0.18, "growth_for_these_energies": {"favours_the_defect": "most", "chemical_potentials_from_elements_at_0_K_eV": {"Cl": -1.74, "S": -0.25}, "in_equilibrium_with": ["solid Nd₂S₃ from the Materials Project", "solid NdSCl (structure by analogy)"]}}, "ground_state": {"method": "r²SCAN", "program": "our DFT code", "energy_above_hull_meV_per_atom": 0, "magnetic_order_without_4f_moments": "none"}, "notes_on_the_results": {"notes": ["Charges from +1 to −1 were calculated, in a supercell of 116 atoms whose images lie 12.7 Å apart. There, at one mean-value k-point, away from Γ, VASP relaxed twelve defect structures with PBEsol, and then, with r²SCAN, the best at each charge that the defect held. A relaxation stops, often at its first step in the second functional, once it is predicted to gain under 4 meV more in the first or 8 meV in the second, and that gain is counted. One that runs out of steps may have up to 50 meV left. The size correction (after Kumagai and Oba) uses a static permittivity of 15.8 to 18.9 by axis. Of three sites it is on the one that is lowest at a charge of +1, by 0.23 and 0.26 eV in PBEsol. Its other charges were started only there, and on another site its levels may differ. Of the six sites that S has, only three were calculated.", "The level (+1/0) is shallow: no deeper state of its electron was found by a search that began in PBEsol, and a hydrogen-like model with a calculated band mass of 0.4 free-electron masses binds it by roughly 0.017 eV.", "At a charge of +1, it has 4 Nd at 3.02 Å and 8 S at 3.22 to 3.45 Å, where S had 4 Nd at 2.93 Å and 8 S at 3.19 to 3.49 Å.", "At a charge of −1 the extra electrons spread widely from each of the search's usual starting structures that settled in PBEsol, whose conduction band lies too low. So four distorted starting structures were relaxed again at a k-point where that band lies 0.86 eV higher. None gave a settled structure with those electrons localised in the gap. A DX centre isn't ruled out.", "Cl₂ is taken as no richer than at 1000 K and 1 bar, and all else is at 0 K. With the Fermi level less than 0.41 eV above the valence-band top its energy is below zero, so it would form until it had pushed the Fermi level back.", "The remaining notes are on the crystal's structure and ground state.", "At its size, the gap in r²SCAN is typically 20 to 40% too narrow, by our tests, and can be under half the real one."], "on_the_method": {"known_error": "Twenty donors' levels were 0.15 eV from measured ones on average, but the seven deeper than 0.1 eV were 0.4 off and the worst 1.4; formation energies were 0.5 eV off for Schottky and Frenkel pairs, nearly all in halides, and a like calculation of neutral oxygen vacancies was 0.8 eV off."}}, "run_times": {"this_property": ["Our DFT code, r²SCAN single point (58 atoms, 8 k-points): 35 s on 4 vCPUs (AMD EPYC).", "Our DFT code, HSE06 single point (58 atoms, 4 k-points): 3.5 min on 32 vCPUs (AMD EPYC).", "Our DFT code, r²SCAN single point with band energies (58 atoms, 18 k-points, bands at 4 k-points): 19 s on 16 vCPUs (AMD EPYC).", "Our DFT code, r²SCAN DFPT Γ-point phonons, permittivity and Born charges with their ground state (58 atoms, 36 k-points, 144-point k-mesh for the field's response in a reduced basis): 18 min on one H100 GPU.", "pydefect, finite-size charge corrections, 11 runs: 2 to 3 s each on 4 vCPUs (AMD EPYC), summing to 26 s.", "Its runs, timed or not, include those on the perfect crystal, and any on an element, but not those behind its hull of competing phases."]}}